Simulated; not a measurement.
{"material": "amorphous Tm₀.₇Al₀.₃O₁.₂₉N₀.₁₄ on GaN", "family": "amorphous insulators on GaN and silicon carbide", "design": {"channel": "GaN", "host": "Tm", "guest": "Al", "share": 0.3, "nitrogen": 0.1}, "what": "one periodic stack of amorphous Tm₀.₇Al₀.₃O₁.₂₉N₀.₁₄ and GaN(0001), with two interfaces", "formula": "Al14Ga120Tm32H18N128O66", "method": "Quenched from the melt with the learned potential PET-MAD, and partly relaxed in r²SCAN (our DFT code) with the channel's inner planes held. The barriers use this stack's line-up, HSE06 edges for the channel, and dielectric-dependent PBE0 edges for the vibrating glass. The channel is two mirrored halves, whose backs are capped with hydrogen and face each other across a gap.", "check_against_measurements": {"summary": "Barriers for holes were compared with 18 photoemission values from three groups, mostly of simple oxides on GaN. A change of insulator within one group's values was 0.63 eV off, against 1.03 eV for predicting no change, but among the metal oxides alone it was hardly better than predicting no change. Barriers for electrons failed the same check (1.6 eV off, no better than no change), and oxynitrides, the interface's own dipole and the other properties are unchecked.", "properties": {"barrier for holes": {"bar": "missed, with an error in a change of 0.63 eV, where 0.5 was allowed and predicting no change gives 1.03", "least_change_taken_as_resolved": "0.65 eV"}}, "failed": {"barrier for electrons": "an error in a change of 1.63 eV, against a bar of 0.50 and 1.60 for predicting no change"}}, "known_limit": "Against 12 measured cases on GaN and SiC, ten of this method's conduction edges were within about 0.8 eV, as often high as low. MgO's was about 3 eV too low, and that of an oxide of Al and Ti 1.5 eV too high. So a change in the barrier for electrons between insulators was no better than predicting none. Where our DFT code holds a lanthanide's 4f shell in the core, it uses pslibrary's PAW files with an added f projector. That projector was set by agreement with VASP, so a repeat in VASP isn't wholly independent.", "caveats": ["The learned potential treated Tm as Lu. DFT has Tm with its 4f shell in the core, so the edges leave out any 4f levels.", "By our own rule, a cell is partly crystallised if its cations' strongest Bragg peak is over half a perfect crystal's. Glassy ones have 0.15 to 0.4 of it, and some lie between.", "The hybrid's gaps of these glasses can miss those of real films by about 2 eV either way. Silica's is 9.9 eV against a measured 8.9 (Afanas'ev and Stesmans, 2000), and MgO's barriers on GaN are 2.3 eV for holes and 0.1 for electrons, against a measured 1.2 and 2.8 (Supardan and colleagues, 2019)."], "quench_ps": 13.8, "partly_crystallised": false, "strongest_bragg_peak_of_the_cations": 0.203, "barriers_ev": {"electrons": 1.486, "holes": 0.447}, "r2scan_gap_at_one_k_point_ev": 1.829, "largest_force_left_ev_angstrom": 0.201, "structure_from_learned_potential": {"lattice_angstrom": [[9.567, 5.524, 0.0], [-9.567, 5.524, 0.0], [0.0, 0.0, 45.242]], "sites_fractional": [["Ga", 0.9988, 0.5077, 0.6201], ["Ga", 0.1664, 0.84, 0.6203], ["Ga", 0.9992, 0.0061, 0.62], ["Ga", 0.166, 0.3389, 0.6207], ["Ga", 0.3312, 0.6717, 0.6207], ["Ga", 0.331, 0.1745, 0.6223], ["Ga", 0.4977, 0.506, 0.6175], ["Ga", 0.6648, 0.8389, 0.6186], ["Ga", 0.4962, 0.0054, 0.6195], ["Ga", 0.6646, 0.3386, 0.6166], ["Ga", 0.8316, 0.6762, 0.6192], ["Ga", 0.8327, 0.1714, 0.6196], ["N", 0.1661, 0.6721, 0.6063], ["N", 0.3316, 0.0083, 0.6061], ["N", 0.1648, 0.1722, 0.6065], ["N", 0.3293, 0.5052, 0.6058], ["N", 0.4969, 0.8379, 0.6062], ["N", 0.4965, 0.337, 0.6048], ["N", 0.6647, 0.6724, 0.6048], ["N", 0.8327, 0.0054, 0.6055], ["N", 0.6652, 0.1702, 0.6055], ["N", 0.8331, 0.5081, 0.6059], ["N", 0.0004, 0.8399, 0.6059], ["N", 1.0, 0.3403, 0.6064], ["Ga", 0.1669, 0.6675, 0.5629], ["Ga", 0.333, 0.0014, 0.563], ["Ga", 0.1669, 0.1674, 0.5631], ["Ga", 0.3321, 0.5005, 0.5626], ["Ga", 0.4993, 0.8335, 0.5627], ["Ga", 0.4985, 0.3328, 0.5622], ["Ga", 0.6667, 0.6673, 0.562], ["Ga", 0.8337, 0.0008, 0.5625], ["Ga", 0.6665, 0.1664, 0.5623], ["Ga", 0.834, 0.5015, 0.5624], ["Ga", 0.0006, 0.8344, 0.5627], ["Ga", 0.0004, 0.3343, 0.563], ["N", 0.0, 0.5, 0.5486], ["N", 0.1667, 0.8333, 0.5486], ["N", 0.0, 0.0, 0.5486], ["N", 0.1667, 0.3333, 0.5486], ["N", 0.3333, 0.6667, 0.5486], ["N", 0.3333, 0.1667, 0.5486], ["N", 0.5, 0.5, 0.5486], ["N", 0.6667, 0.8333, 0.5486], ["N", 0.5, 0.0, 0.5486], ["N", 0.6667, 0.3333, 0.5486], ["N", 0.8333, 0.6667, 0.5486], ["N", 0.8333, 0.1667, 0.5486], ["Ga", 0.0, 0.5, 0.5054], ["Ga", 0.1667, 0.8333, 0.5054], ["Ga", 0.0, 0.0, 0.5054], ["Ga", 0.1667, 0.3333, 0.5054], ["Ga", 0.3333, 0.6667, 0.5054], ["Ga", 0.3333, 0.1667, 0.5054], ["Ga", 0.5, 0.5, 0.5054], ["Ga", 0.6667, 0.8333, 0.5054], ["Ga", 0.5, 0.0, 0.5054], ["Ga", 0.6667, 0.3333, 0.5054], ["Ga", 0.8333, 0.6667, 0.5054], ["Ga", 0.8333, 0.1667, 0.5054], ["N", 0.1667, 0.6667, 0.4912], ["N", 0.3333, 1.0, 0.4912], ["N", 0.1667, 0.1667, 0.4912], ["N", 0.3333, 0.5, 0.4912], ["N", 0.5, 0.8333, 0.4912], ["N", 0.5, 0.3333, 0.4912], ["N", 0.6667, 0.6667, 0.4912], ["N", 0.8333, 1.0, 0.4912], ["N", 0.6667, 0.1667, 0.4912], ["N", 0.8333, 0.5, 0.4912], ["N", 0.0, 0.8333, 0.4912], ["N", 1.0, 0.3333, 0.4912], ["Ga", 0.1667, 0.6667, 0.4479], ["Ga", 0.3333, 1.0, 0.4479], ["Ga", 0.1667, 0.1667, 0.4479], ["Ga", 0.3333, 0.5, 0.4479], ["Ga", 0.5, 0.8333, 0.4479], ["Ga", 0.5, 0.3333, 0.4479], ["Ga", 0.6667, 0.6667, 0.4479], ["Ga", 0.8333, 1.0, 0.4479], ["Ga", 0.6667, 0.1667, 0.4479], ["Ga", 0.8333, 0.5, 0.4479], ["Ga", 0.0, 0.8333, 0.4479], ["Ga", 1.0, 0.3333, 0.4479], ["N", 0.0, 0.5, 0.4338], ["N", 0.1667, 0.8333, 0.4338], ["N", 0.0, 0.0, 0.4338], ["N", 0.1667, 0.3333, 0.4338], ["N", 0.3333, 0.6667, 0.4338], ["N", 0.3333, 0.1667, 0.4338], ["N", 0.5, 0.5, 0.4338], ["N", 0.6667, 0.8333, 0.4338], ["N", 0.5, 0.0, 0.4338], ["N", 0.6667, 0.3333, 0.4338], ["N", 0.8333, 0.6667, 0.4338], ["N", 0.8333, 0.1667, 0.4338], ["Ga", 0.0, 0.5, 0.3905], ["Ga", 0.1667, 0.8333, 0.3905], ["Ga", 0.0, 0.0, 0.3905], ["Ga", 0.1667, 0.3333, 0.3905], ["Ga", 0.3333, 0.6667, 0.3905], ["Ga", 0.3333, 0.1667, 0.3905], ["Ga", 0.5, 0.5, 0.3905], ["Ga", 0.6667, 0.8333, 0.3905], ["Ga", 0.5, 0.0, 0.3905], ["Ga", 0.6667, 0.3333, 0.3905], ["Ga", 0.8333, 0.6667, 0.3905], ["Ga", 0.8333, 0.1667, 0.3905], ["N", 0.1667, 0.6667, 0.3764], ["N", 0.3333, 1.0, 0.3764], ["N", 0.1667, 0.1667, 0.3764], ["N", 0.3333, 0.5, 0.3764], ["N", 0.5, 0.8333, 0.3764], ["N", 0.5, 0.3333, 0.3764], ["N", 0.6667, 0.6667, 0.3764], ["N", 0.8333, 1.0, 0.3764], ["N", 0.6667, 0.1667, 0.3764], ["N", 0.8333, 0.5, 0.3764], ["N", 0.0, 0.8333, 0.3764], ["N", 1.0, 0.3333, 0.3764], ["H", 0.3333, 1.0, 0.3538], ["H", 0.1667, 0.1667, 0.3538], ["H", 0.3333, 0.5, 0.3538], ["H", 0.5, 0.8333, 0.3538], ["H", 0.6667, 0.6667, 0.3538], ["H", 0.6667, 0.1667, 0.3538], ["H", 0.8333, 0.5, 0.3538], ["H", 0.0, 0.8333, 0.3538], ["H", 1.0, 0.3333, 0.3538], ["Ga", 0.0007, 0.494, 0.9995], ["Ga", 0.1705, 0.8285, 0.0017], ["Ga", 0.0053, 0.9964, 0.0027], ["Ga", 0.1665, 0.3269, 0.002], ["Ga", 0.3334, 0.6618, 0.0007], ["Ga", 0.3406, 0.162, 0.0022], ["Ga", 0.4952, 0.4961, 0.9987], ["Ga", 0.6688, 0.8303, 0.0016], ["Ga", 0.5057, 0.999, 0.0032], ["Ga", 0.6691, 0.33, 0.9986], ["Ga", 0.8316, 0.6569, 0.997], ["Ga", 0.8397, 0.166, 0.9982], ["N", 0.1662, 0.6597, 0.0143], ["N", 0.3353, 0.9946, 0.016], ["N", 0.1722, 0.1626, 0.0151], ["N", 0.3319, 0.4962, 0.0145], ["N", 0.5009, 0.8275, 0.0148], ["N", 0.5044, 0.3347, 0.0136], ["N", 0.6663, 0.6605, 0.0132], ["N", 0.8373, 0.9999, 0.0141], ["N", 0.6746, 0.1663, 0.0138], ["N", 0.835, 0.4952, 0.0136], ["N", 0.9998, 0.8256, 0.0136], ["N", 0.0003, 0.3285, 0.0145], ["Ga", 0.1663, 0.6651, 0.0576], ["Ga", 0.3332, 0.9993, 0.0585], ["Ga", 0.1677, 0.1664, 0.0581], ["Ga", 0.3338, 0.4998, 0.0577], ["Ga", 0.5, 0.8322, 0.0579], ["Ga", 0.5015, 0.3345, 0.0571], ["Ga", 0.667, 0.6652, 0.0568], ["Ga", 0.8337, 0.0009, 0.0576], ["Ga", 0.6688, 0.1678, 0.0573], ["Ga", 0.8336, 0.4996, 0.0567], ["Ga", 0.9993, 0.8312, 0.0573], ["Ga", 0.9994, 0.3327, 0.0575], ["N", 0.0, 0.5, 0.0716], ["N", 0.1667, 0.8333, 0.0716], ["N", 0.0, 0.0, 0.0716], ["N", 0.1667, 0.3333, 0.0716], ["N", 0.3333, 0.6667, 0.0716], ["N", 0.3333, 0.1667, 0.0716], ["N", 0.5, 0.5, 0.0716], ["N", 0.6667, 0.8333, 0.0716], ["N", 0.5, 0.0, 0.0716], ["N", 0.6667, 0.3333, 0.0716], ["N", 0.8333, 0.6667, 0.0716], ["N", 0.8333, 0.1667, 0.0716], ["Ga", 0.0, 0.5, 0.1148], ["Ga", 0.1667, 0.8333, 0.1148], ["Ga", 0.0, 0.0, 0.1148], ["Ga", 0.1667, 0.3333, 0.1148], ["Ga", 0.3333, 0.6667, 0.1148], ["Ga", 0.3333, 0.1667, 0.1148], ["Ga", 0.5, 0.5, 0.1148], ["Ga", 0.6667, 0.8333, 0.1148], ["Ga", 0.5, 0.0, 0.1148], ["Ga", 0.6667, 0.3333, 0.1148], ["Ga", 0.8333, 0.6667, 0.1148], ["Ga", 0.8333, 0.1667, 0.1148], ["N", 0.1667, 0.6667, 0.129], ["N", 0.3333, 1.0, 0.129], ["N", 0.1667, 0.1667, 0.129], ["N", 0.3333, 0.5, 0.129], ["N", 0.5, 0.8333, 0.129], ["N", 0.5, 0.3333, 0.129], ["N", 0.6667, 0.6667, 0.129], ["N", 0.8333, 1.0, 0.129], ["N", 0.6667, 0.1667, 0.129], ["N", 0.8333, 0.5, 0.129], ["N", 0.0, 0.8333, 0.129], ["N", 1.0, 0.3333, 0.129], ["Ga", 0.1667, 0.6667, 0.1722], ["Ga", 0.3333, 1.0, 0.1722], ["Ga", 0.1667, 0.1667, 0.1722], ["Ga", 0.3333, 0.5, 0.1722], ["Ga", 0.5, 0.8333, 0.1722], ["Ga", 0.5, 0.3333, 0.1722], ["Ga", 0.6667, 0.6667, 0.1722], ["Ga", 0.8333, 1.0, 0.1722], ["Ga", 0.6667, 0.1667, 0.1722], ["Ga", 0.8333, 0.5, 0.1722], ["Ga", 0.0, 0.8333, 0.1722], ["Ga", 1.0, 0.3333, 0.1722], ["N", 0.0, 0.5, 0.1864], ["N", 0.1667, 0.8333, 0.1864], ["N", 0.0, 0.0, 0.1864], ["N", 0.1667, 0.3333, 0.1864], ["N", 0.3333, 0.6667, 0.1864], ["N", 0.3333, 0.1667, 0.1864], ["N", 0.5, 0.5, 0.1864], ["N", 0.6667, 0.8333, 0.1864], ["N", 0.5, 0.0, 0.1864], ["N", 0.6667, 0.3333, 0.1864], ["N", 0.8333, 0.6667, 0.1864], ["N", 0.8333, 0.1667, 0.1864], ["Ga", 0.0, 0.5, 0.2296], ["Ga", 0.1667, 0.8333, 0.2296], ["Ga", 0.0, 0.0, 0.2296], ["Ga", 0.1667, 0.3333, 0.2296], ["Ga", 0.3333, 0.6667, 0.2296], ["Ga", 0.3333, 0.1667, 0.2296], ["Ga", 0.5, 0.5, 0.2296], ["Ga", 0.6667, 0.8333, 0.2296], ["Ga", 0.5, 0.0, 0.2296], ["Ga", 0.6667, 0.3333, 0.2296], ["Ga", 0.8333, 0.6667, 0.2296], ["Ga", 0.8333, 0.1667, 0.2296], ["N", 0.1667, 0.6667, 0.2438], ["N", 0.3333, 1.0, 0.2438], ["N", 0.1667, 0.1667, 0.2438], ["N", 0.3333, 0.5, 0.2438], ["N", 0.5, 0.8333, 0.2438], ["N", 0.5, 0.3333, 0.2438], ["N", 0.6667, 0.6667, 0.2438], ["N", 0.8333, 1.0, 0.2438], ["N", 0.6667, 0.1667, 0.2438], ["N", 0.8333, 0.5, 0.2438], ["N", 0.0, 0.8333, 0.2438], ["N", 1.0, 0.3333, 0.2438], ["H", 0.3333, 1.0, 0.2663], ["H", 0.1667, 0.1667, 0.2663], ["H", 0.3333, 0.5, 0.2663], ["H", 0.5, 0.8333, 0.2663], ["H", 0.6667, 0.6667, 0.2663], ["H", 0.6667, 0.1667, 0.2663], ["H", 0.8333, 0.5, 0.2663], ["H", 0.0, 0.8333, 0.2663], ["H", 1.0, 0.3333, 0.2663], ["O", 0.0149, 0.3838, 0.846], ["Tm", 0.0775, 0.2331, 0.8278], ["Tm", 0.2296, 0.0888, 0.8672], ["Tm", 0.8023, 0.8677, 0.8058], ["Tm", 0.4905, 0.0319, 0.7469], ["O", 0.7161, 0.1466, 0.7652], ["O", 0.0985, 0.8397, 0.7769], ["O", 0.6661, 0.3053, 0.8974], ["Tm", 0.652, 0.0319, 0.8062], ["O", 0.6372, 0.3556, 0.7755], ["O", 0.676, 0.8457, 0.6596], ["Tm", 0.1502, 0.3822, 0.7498], ["O", 0.6991, 0.8477, 0.9611], ["O", 0.8774, 0.1609, 0.9546], ["Tm", 0.3507, 0.512, 0.6892], ["Al", 0.2424, 0.3335, 0.8856], ["Al", 0.9005, 0.0143, 0.8795], ["O", 0.6953, 0.6093, 0.888], ["O", 0.1819, 0.8446, 0.6606], ["Tm", 0.8338, 0.4657, 0.9305], ["O", 0.0032, 0.2133, 0.7229], ["O", 0.6844, 0.2151, 0.8285], ["O", 0.4396, 0.1716, 0.8554], ["N", 0.073, 0.1637, 0.8745], ["N", 0.5453, 0.5487, 0.7708], ["Al", 0.0783, 0.5059, 0.8148], ["O", 0.9937, 0.5197, 0.6616], ["O", 0.4983, 0.9924, 0.9631], ["O", 0.358, 0.8596, 0.8467], ["O", 0.6058, 0.4549, 0.7042], ["O", 0.391, 0.9205, 0.9132], ["Tm", 0.8946, 0.7054, 0.8615], ["O", 0.0131, 0.4173, 0.7807], ["Tm", 0.821, 0.3679, 0.7584], ["N", 0.3601, 0.2809, 0.9018], ["N", 0.6505, 0.8658, 0.773], ["O", 0.2939, 0.3803, 0.8486], ["O", 0.9917, 0.6762, 0.7112], ["Tm", 0.221, 0.8093, 0.8851], ["Tm", 0.4227, 0.5144, 0.8136], ["Tm", 0.5033, 0.1495, 0.9318], ["O", 0.1577, 0.016, 0.7197], ["Tm", 0.143, 0.1633, 0.6903], ["Al", 0.3545, 0.8437, 0.948], ["Al", 0.5074, 0.3558, 0.6728], ["O", 0.2964, 0.3413, 0.7216], ["O", 0.4474, 0.9952, 0.7942], ["O", 0.0093, 0.998, 0.9607], ["O", 0.1682, 0.5108, 0.7124], ["Tm", 0.2398, 0.8932, 0.8146], ["O", 0.8535, 0.9097, 0.9131], ["O", 0.8336, 0.1898, 0.6599], ["Tm", 0.6312, 0.7839, 0.8766], ["Tm", 0.0196, 0.8205, 0.9369], ["O", 0.2233, 0.0837, 0.8167], ["O", 0.9926, 0.4596, 0.9588], ["O", 0.4961, 0.0083, 0.6609], ["Al", 0.8266, 0.851, 0.6742], ["O", 0.9445, 0.9619, 0.7689], ["O", 0.9366, 0.3621, 0.9043], ["O", 0.1894, 0.822, 0.9604], ["O", 0.9833, 0.0011, 0.6614], ["Tm", 0.7757, 0.2285, 0.8698], ["Tm", 0.5425, 0.3782, 0.8735], ["Al", 0.6795, 0.5238, 0.7906], ["Tm", 0.175, 0.0931, 0.7716], ["O", 0.8184, 0.6768, 0.8132], ["O", 0.8469, 0.587, 0.7648], ["O", 0.1998, 0.2922, 0.7862], ["O", 0.8667, 0.0787, 0.8175], ["O", 0.1628, 0.3424, 0.6628], ["O", 0.8455, 0.8664, 0.8554], ["Tm", 0.3208, 0.0155, 0.6874], ["Tm", 0.8166, 0.5339, 0.687], ["O", 0.0379, 0.6381, 0.8197], ["O", 0.3368, 0.6736, 0.6625], ["O", 0.1714, 0.9842, 0.9095], ["O", 0.3488, 0.8649, 0.7147], ["O", 0.2603, 0.5846, 0.8115], ["Tm", 0.9924, 0.3487, 0.686], ["Tm", 0.6651, 0.1819, 0.6849], ["O", 0.3342, 0.6772, 0.9583], ["O", 0.3834, 0.1539, 0.7647], ["N", 0.8289, 0.6406, 0.9553], ["N", 0.1952, 0.4304, 0.9118], ["Al", 0.3532, 0.701, 0.842], ["O", 0.469, 0.5161, 0.9579], ["Tm", 0.8072, 0.0222, 0.7419], ["O", 0.4871, 0.4939, 0.6579], ["Al", 0.567, 0.704, 0.753], ["O", 0.4914, 0.6701, 0.9106], ["O", 0.2164, 0.6233, 0.8701], ["O", 0.3565, 0.1572, 0.9617], ["Al", 0.8516, 0.9903, 0.947], ["O", 0.8269, 0.7005, 0.66], ["Al", 0.3555, 0.556, 0.9345], ["Tm", 0.168, 0.6888, 0.6909], ["Tm", 0.2105, 0.1712, 0.9372], ["O", 0.9944, 0.6704, 0.9009], ["O", 0.5024, 0.175, 0.7129], ["Al", 0.0919, 0.4602, 0.883], ["O", 0.6551, 0.3476, 0.658], ["O", 0.1119, 0.8672, 0.8539], ["O", 0.4868, 0.6815, 0.7186], ["O", 0.5694, 0.4365, 0.8245], ["Al", 0.9615, 0.6868, 0.7923], ["Tm", 0.4853, 0.352, 0.7417], ["Tm", 0.9789, 0.8286, 0.7351], ["O", 0.6478, 0.0196, 0.7137], ["Al", 0.0318, 0.3405, 0.9398], ["O", 0.8248, 0.8623, 0.7129], ["Tm", 0.4956, 0.2105, 0.8104], ["Tm", 0.6595, 0.6616, 0.9356], ["N", 0.5248, 0.7164, 0.8366], ["Tm", 0.5163, 0.8453, 0.6876], ["O", 0.6676, 0.3117, 0.958], ["O", 0.8271, 0.3587, 0.7113], ["O", 0.1576, 0.3148, 0.9615], ["O", 0.7437, 0.0264, 0.878], ["N", 0.3367, 0.1979, 0.6643]]}, "structure_after_r2scan": {"lattice_angstrom": [[9.567, 5.524, 0.0], [-9.567, 5.524, 0.0], [0.0, 0.0, 45.242]], "sites_fractional": [["Ga", 0.0007, 0.5077, 0.6201], ["Ga", 0.1688, 0.8399, 0.6205], ["Ga", 0.001, 0.0054, 0.6199], ["Ga", 0.1683, 0.338, 0.6211], ["Ga", 0.3332, 0.6701, 0.621], ["Ga", 0.3327, 0.1739, 0.6229], ["Ga", 0.4997, 0.5061, 0.6173], ["Ga", 0.6675, 0.8386, 0.6185], ["Ga", 0.4978, 0.005, 0.6199], ["Ga", 0.6667, 0.3379, 0.6167], ["Ga", 0.8333, 0.6757, 0.6189], ["Ga", 0.8339, 0.1707, 0.6199], ["N", 0.1685, 0.6719, 0.6063], ["N", 0.3338, 0.0082, 0.6062], ["N", 0.1667, 0.1718, 0.6066], ["N", 0.3308, 0.5042, 0.6057], ["N", 0.4988, 0.8374, 0.6064], ["N", 0.4985, 0.3367, 0.6049], ["N", 0.6665, 0.6723, 0.6045], ["N", 0.8349, 0.0056, 0.6054], ["N", 0.6667, 0.1698, 0.6055], ["N", 0.8347, 0.5078, 0.6058], ["N", 0.0025, 0.8396, 0.6058], ["N", 0.002, 0.34, 0.6066], ["Ga", 0.1673, 0.6676, 0.5632], ["Ga", 0.3334, 0.0017, 0.5633], ["Ga", 0.1673, 0.1675, 0.5633], ["Ga", 0.3321, 0.5004, 0.5627], ["Ga", 0.4994, 0.8336, 0.563], ["Ga", 0.4986, 0.3326, 0.5624], ["Ga", 0.6669, 0.6673, 0.562], ["Ga", 0.8341, 0.001, 0.5626], ["Ga", 0.6666, 0.1662, 0.5625], ["Ga", 0.8342, 0.5015, 0.5625], ["Ga", 0.001, 0.8345, 0.5628], ["Ga", 0.0008, 0.3343, 0.5633], ["N", 0.0, 0.5, 0.5486], ["N", 0.1667, 0.8333, 0.5486], ["N", 0.0, 0.0, 0.5486], ["N", 0.1667, 0.3333, 0.5486], ["N", 0.3333, 0.6667, 0.5486], ["N", 0.3333, 0.1667, 0.5486], ["N", 0.5, 0.5, 0.5486], ["N", 0.6667, 0.8333, 0.5486], ["N", 0.5, 0.0, 0.5486], ["N", 0.6667, 0.3333, 0.5486], ["N", 0.8333, 0.6667, 0.5486], ["N", 0.8333, 0.1667, 0.5486], ["Ga", 0.0, 0.5, 0.5054], ["Ga", 0.1667, 0.8333, 0.5054], ["Ga", 0.0, 0.0, 0.5054], ["Ga", 0.1667, 0.3333, 0.5054], ["Ga", 0.3333, 0.6667, 0.5054], ["Ga", 0.3333, 0.1667, 0.5054], ["Ga", 0.5, 0.5, 0.5054], ["Ga", 0.6667, 0.8333, 0.5054], ["Ga", 0.5, 0.0, 0.5054], ["Ga", 0.6667, 0.3333, 0.5054], ["Ga", 0.8333, 0.6667, 0.5054], ["Ga", 0.8333, 0.1667, 0.5054], ["N", 0.1667, 0.6667, 0.4912], ["N", 0.3333, 1.0, 0.4912], ["N", 0.1667, 0.1667, 0.4912], ["N", 0.3333, 0.5, 0.4912], ["N", 0.5, 0.8333, 0.4912], ["N", 0.5, 0.3333, 0.4912], ["N", 0.6667, 0.6667, 0.4912], ["N", 0.8333, 1.0, 0.4912], ["N", 0.6667, 0.1667, 0.4912], ["N", 0.8333, 0.5, 0.4912], ["N", 0.0, 0.8333, 0.4912], ["N", 1.0, 0.3333, 0.4912], ["Ga", 0.1667, 0.6667, 0.4479], ["Ga", 0.3333, 1.0, 0.4479], ["Ga", 0.1667, 0.1667, 0.4479], ["Ga", 0.3333, 0.5, 0.4479], ["Ga", 0.5, 0.8333, 0.4479], ["Ga", 0.5, 0.3333, 0.4479], ["Ga", 0.6667, 0.6667, 0.4479], ["Ga", 0.8333, 1.0, 0.4479], ["Ga", 0.6667, 0.1667, 0.4479], ["Ga", 0.8333, 0.5, 0.4479], ["Ga", 0.0, 0.8333, 0.4479], ["Ga", 1.0, 0.3333, 0.4479], ["N", 0.0, 0.5, 0.4338], ["N", 0.1667, 0.8333, 0.4338], ["N", 0.0, 0.0, 0.4338], ["N", 0.1667, 0.3333, 0.4338], ["N", 0.3333, 0.6667, 0.4338], ["N", 0.3333, 0.1667, 0.4338], ["N", 0.5, 0.5, 0.4338], ["N", 0.6667, 0.8333, 0.4338], ["N", 0.5, 0.0, 0.4338], ["N", 0.6667, 0.3333, 0.4338], ["N", 0.8333, 0.6667, 0.4338], ["N", 0.8333, 0.1667, 0.4338], ["Ga", 0.0, 0.5, 0.3905], ["Ga", 0.1667, 0.8333, 0.3905], ["Ga", 0.0, 0.0, 0.3905], ["Ga", 0.1667, 0.3333, 0.3905], ["Ga", 0.3333, 0.6667, 0.3905], ["Ga", 0.3333, 0.1667, 0.3905], ["Ga", 0.5, 0.5, 0.3905], ["Ga", 0.6667, 0.8333, 0.3905], ["Ga", 0.5, 0.0, 0.3905], ["Ga", 0.6667, 0.3333, 0.3905], ["Ga", 0.8333, 0.6667, 0.3905], ["Ga", 0.8333, 0.1667, 0.3905], ["N", 0.1667, 0.6667, 0.3764], ["N", 0.3333, 1.0, 0.3764], ["N", 0.1667, 0.1667, 0.3764], ["N", 0.3333, 0.5, 0.3764], ["N", 0.5, 0.8333, 0.3764], ["N", 0.5, 0.3333, 0.3764], ["N", 0.6667, 0.6667, 0.3764], ["N", 0.8333, 1.0, 0.3764], ["N", 0.6667, 0.1667, 0.3764], ["N", 0.8333, 0.5, 0.3764], ["N", 0.0, 0.8333, 0.3764], ["N", 1.0, 0.3333, 0.3764], ["H", 0.3333, 1.0, 0.3538], ["H", 0.1667, 0.1667, 0.3538], ["H", 0.3333, 0.5, 0.3538], ["H", 0.5, 0.8333, 0.3538], ["H", 0.6667, 0.6667, 0.3538], ["H", 0.6667, 0.1667, 0.3538], ["H", 0.8333, 0.5, 0.3538], ["H", 0.0, 0.8333, 0.3538], ["H", 1.0, 0.3333, 0.3538], ["Ga", 0.9988, 0.4924, 0.9996], ["Ga", 0.1699, 0.8285, 0.0016], ["Ga", 0.0037, 0.9952, 0.0028], ["Ga", 0.1643, 0.3254, 0.0024], ["Ga", 0.3321, 0.662, 0.0004], ["Ga", 0.3383, 0.1614, 0.0017], ["Ga", 0.4936, 0.4957, 0.9988], ["Ga", 0.6665, 0.8285, 0.0021], ["Ga", 0.5045, 0.9993, 0.0026], ["Ga", 0.6671, 0.3289, 0.9978], ["Ga", 0.8295, 0.6544, 0.997], ["Ga", 0.8383, 0.1647, 0.9982], ["N", 0.1652, 0.6591, 0.0143], ["N", 0.3348, 0.995, 0.016], ["N", 0.1706, 0.1614, 0.0154], ["N", 0.3302, 0.4961, 0.0145], ["N", 0.4992, 0.8276, 0.0148], ["N", 0.5027, 0.3337, 0.0133], ["N", 0.6647, 0.6593, 0.0137], ["N", 0.836, 0.9988, 0.0144], ["N", 0.6734, 0.166, 0.0136], ["N", 0.833, 0.4929, 0.0137], ["N", 0.9989, 0.8245, 0.0137], ["N", 0.9985, 0.3273, 0.0149], ["Ga", 0.1661, 0.665, 0.0574], ["Ga", 0.3332, 0.9995, 0.0583], ["Ga", 0.1675, 0.1662, 0.0581], ["Ga", 0.3336, 0.5001, 0.0575], ["Ga", 0.4996, 0.8323, 0.0577], ["Ga", 0.5014, 0.3344, 0.0568], ["Ga", 0.6668, 0.6649, 0.0568], ["Ga", 0.8336, 0.001, 0.0575], ["Ga", 0.6688, 0.1679, 0.057], ["Ga", 0.8331, 0.4992, 0.0566], ["Ga", 0.9991, 0.8309, 0.0571], ["Ga", 0.999, 0.3325, 0.0575], ["N", 0.0, 0.5, 0.0716], ["N", 0.1667, 0.8333, 0.0716], ["N", 0.0, 0.0, 0.0716], ["N", 0.1667, 0.3333, 0.0716], ["N", 0.3333, 0.6667, 0.0716], ["N", 0.3333, 0.1667, 0.0716], ["N", 0.5, 0.5, 0.0716], ["N", 0.6667, 0.8333, 0.0716], ["N", 0.5, 0.0, 0.0716], ["N", 0.6667, 0.3333, 0.0716], ["N", 0.8333, 0.6667, 0.0716], ["N", 0.8333, 0.1667, 0.0716], ["Ga", 0.0, 0.5, 0.1148], ["Ga", 0.1667, 0.8333, 0.1148], ["Ga", 0.0, 0.0, 0.1148], ["Ga", 0.1667, 0.3333, 0.1148], ["Ga", 0.3333, 0.6667, 0.1148], ["Ga", 0.3333, 0.1667, 0.1148], ["Ga", 0.5, 0.5, 0.1148], ["Ga", 0.6667, 0.8333, 0.1148], ["Ga", 0.5, 0.0, 0.1148], ["Ga", 0.6667, 0.3333, 0.1148], ["Ga", 0.8333, 0.6667, 0.1148], ["Ga", 0.8333, 0.1667, 0.1148], ["N", 0.1667, 0.6667, 0.129], ["N", 0.3333, 1.0, 0.129], ["N", 0.1667, 0.1667, 0.129], ["N", 0.3333, 0.5, 0.129], ["N", 0.5, 0.8333, 0.129], ["N", 0.5, 0.3333, 0.129], ["N", 0.6667, 0.6667, 0.129], ["N", 0.8333, 1.0, 0.129], ["N", 0.6667, 0.1667, 0.129], ["N", 0.8333, 0.5, 0.129], ["N", 0.0, 0.8333, 0.129], ["N", 1.0, 0.3333, 0.129], ["Ga", 0.1667, 0.6667, 0.1722], ["Ga", 0.3333, 1.0, 0.1722], ["Ga", 0.1667, 0.1667, 0.1722], ["Ga", 0.3333, 0.5, 0.1722], ["Ga", 0.5, 0.8333, 0.1722], ["Ga", 0.5, 0.3333, 0.1722], ["Ga", 0.6667, 0.6667, 0.1722], ["Ga", 0.8333, 1.0, 0.1722], ["Ga", 0.6667, 0.1667, 0.1722], ["Ga", 0.8333, 0.5, 0.1722], ["Ga", 0.0, 0.8333, 0.1722], ["Ga", 1.0, 0.3333, 0.1722], ["N", 0.0, 0.5, 0.1864], ["N", 0.1667, 0.8333, 0.1864], ["N", 0.0, 0.0, 0.1864], ["N", 0.1667, 0.3333, 0.1864], ["N", 0.3333, 0.6667, 0.1864], ["N", 0.3333, 0.1667, 0.1864], ["N", 0.5, 0.5, 0.1864], ["N", 0.6667, 0.8333, 0.1864], ["N", 0.5, 0.0, 0.1864], ["N", 0.6667, 0.3333, 0.1864], ["N", 0.8333, 0.6667, 0.1864], ["N", 0.8333, 0.1667, 0.1864], ["Ga", 0.0, 0.5, 0.2296], ["Ga", 0.1667, 0.8333, 0.2296], ["Ga", 0.0, 0.0, 0.2296], ["Ga", 0.1667, 0.3333, 0.2296], ["Ga", 0.3333, 0.6667, 0.2296], ["Ga", 0.3333, 0.1667, 0.2296], ["Ga", 0.5, 0.5, 0.2296], ["Ga", 0.6667, 0.8333, 0.2296], ["Ga", 0.5, 0.0, 0.2296], ["Ga", 0.6667, 0.3333, 0.2296], ["Ga", 0.8333, 0.6667, 0.2296], ["Ga", 0.8333, 0.1667, 0.2296], ["N", 0.1667, 0.6667, 0.2438], ["N", 0.3333, 1.0, 0.2438], ["N", 0.1667, 0.1667, 0.2438], ["N", 0.3333, 0.5, 0.2438], ["N", 0.5, 0.8333, 0.2438], ["N", 0.5, 0.3333, 0.2438], ["N", 0.6667, 0.6667, 0.2438], ["N", 0.8333, 1.0, 0.2438], ["N", 0.6667, 0.1667, 0.2438], ["N", 0.8333, 0.5, 0.2438], ["N", 0.0, 0.8333, 0.2438], ["N", 1.0, 0.3333, 0.2438], ["H", 0.3333, 1.0, 0.2663], ["H", 0.1667, 0.1667, 0.2663], ["H", 0.3333, 0.5, 0.2663], ["H", 0.5, 0.8333, 0.2663], ["H", 0.6667, 0.6667, 0.2663], ["H", 0.6667, 0.1667, 0.2663], ["H", 0.8333, 0.5, 0.2663], ["H", 0.0, 0.8333, 0.2663], ["H", 1.0, 0.3333, 0.2663], ["O", 0.006, 0.3766, 0.8487], ["Tm", 0.0779, 0.2335, 0.8279], ["Tm", 0.2, 0.0754, 0.8661], ["Tm", 0.8771, 0.9105, 0.8069], ["Tm", 0.502, 0.0204, 0.7478], ["O", 0.7185, 0.1568, 0.7632], ["O", 0.1007, 0.8439, 0.7807], ["O", 0.6581, 0.2907, 0.8949], ["Tm", 0.6171, 0.9573, 0.8154], ["O", 0.6519, 0.3707, 0.7735], ["O", 0.6814, 0.8454, 0.6592], ["Tm", 0.157, 0.3909, 0.7506], ["O", 0.6929, 0.8416, 0.9619], ["O", 0.8721, 0.154, 0.9551], ["Tm", 0.3588, 0.5099, 0.6906], ["Al", 0.2463, 0.3294, 0.8867], ["Al", 0.8944, 0.003, 0.8811], ["O", 0.6862, 0.5889, 0.8866], ["O", 0.1884, 0.8468, 0.6604], ["Tm", 0.828, 0.4576, 0.9294], ["O", 0.009, 0.2214, 0.7231], ["O", 0.6729, 0.1728, 0.8325], ["O", 0.387, 0.1388, 0.8409], ["N", 0.0627, 0.1653, 0.8783], ["N", 0.5433, 0.5449, 0.7703], ["Al", 0.0618, 0.4916, 0.8167], ["O", 0.9961, 0.5213, 0.6613], ["O", 0.4944, 0.9946, 0.9627], ["O", 0.3487, 0.8501, 0.8449], ["O", 0.6021, 0.4497, 0.7042], ["O", 0.3843, 0.9221, 0.9127], ["Tm", 0.8917, 0.6879, 0.8598], ["O", 0.0107, 0.4066, 0.7819], ["Tm", 0.8305, 0.3732, 0.7568], ["N", 0.3568, 0.2587, 0.9005], ["N", 0.6699, 0.8676, 0.775], ["O", 0.3009, 0.3726, 0.8501], ["O", 0.9974, 0.681, 0.7104], ["Tm", 0.2154, 0.8053, 0.8842], ["Tm", 0.417, 0.5035, 0.8125], ["Tm", 0.4927, 0.1503, 0.9302], ["O", 0.1669, 0.0181, 0.7205], ["Tm", 0.1413, 0.1598, 0.6915], ["Al", 0.353, 0.8458, 0.9475], ["Al", 0.5103, 0.3567, 0.6718], ["O", 0.2963, 0.3352, 0.7232], ["O", 0.4601, 0.9804, 0.7939], ["O", 0.0026, 0.9902, 0.9611], ["O", 0.1751, 0.5125, 0.7122], ["Tm", 0.2669, 0.9375, 0.815], ["O", 0.8456, 0.8965, 0.9146], ["O", 0.8342, 0.1903, 0.66], ["Tm", 0.6288, 0.7634, 0.8748], ["Tm", 0.0137, 0.8122, 0.9366], ["O", 0.1161, 0.0617, 0.8171], ["O", 0.9864, 0.4537, 0.9594], ["O", 0.5007, 0.0089, 0.6611], ["Al", 0.8312, 0.8509, 0.6744], ["O", 0.9641, 0.9882, 0.7642], ["O", 0.9368, 0.3557, 0.9064], ["O", 0.188, 0.8225, 0.9606], ["O", 0.9869, 0.0009, 0.6611], ["Tm", 0.7854, 0.2115, 0.8702], ["Tm", 0.5353, 0.3638, 0.8705], ["Al", 0.6868, 0.5366, 0.7895], ["Tm", 0.1821, 0.1129, 0.7711], ["O", 0.8198, 0.6876, 0.8119], ["O", 0.8591, 0.6007, 0.764], ["O", 0.2222, 0.3143, 0.7873], ["O", 0.8625, 0.0813, 0.8217], ["O", 0.1675, 0.3408, 0.6629], ["O", 0.8545, 0.8599, 0.8571], ["Tm", 0.3237, 0.0146, 0.6891], ["Tm", 0.8196, 0.5364, 0.6871], ["O", 0.9923, 0.5987, 0.8226], ["O", 0.3401, 0.6683, 0.6625], ["O", 0.1561, 0.9717, 0.9081], ["O", 0.3531, 0.8595, 0.714], ["O", 0.2437, 0.567, 0.8136], ["Tm", 0.997, 0.3497, 0.6856], ["Tm", 0.6664, 0.182, 0.686], ["O", 0.3339, 0.6793, 0.958], ["O", 0.3857, 0.1454, 0.771], ["N", 0.8235, 0.6324, 0.9557], ["N", 0.1978, 0.4246, 0.9132], ["Al", 0.3389, 0.6891, 0.8422], ["O", 0.4672, 0.5173, 0.9584], ["Tm", 0.8108, 0.0321, 0.7432], ["O", 0.4917, 0.4956, 0.6575], ["Al", 0.5793, 0.7078, 0.7539], ["O", 0.4893, 0.664, 0.9099], ["O", 0.2131, 0.6168, 0.8719], ["O", 0.3447, 0.1526, 0.9614], ["Al", 0.8443, 0.9828, 0.9477], ["O", 0.8294, 0.7003, 0.6594], ["Al", 0.3557, 0.5574, 0.9346], ["Tm", 0.1726, 0.6886, 0.6906], ["Tm", 0.1966, 0.1619, 0.9363], ["O", 0.9884, 0.6609, 0.9008], ["O", 0.5034, 0.1682, 0.7159], ["Al", 0.0906, 0.4525, 0.8845], ["O", 0.6585, 0.3481, 0.6579], ["O", 0.1088, 0.8564, 0.8514], ["O", 0.496, 0.6842, 0.7193], ["O", 0.5824, 0.4356, 0.8236], ["Al", 0.965, 0.6862, 0.794], ["Tm", 0.4877, 0.3438, 0.742], ["Tm", 0.9834, 0.8286, 0.7366], ["O", 0.6512, 0.0151, 0.7132], ["Al", 0.0284, 0.3359, 0.9405], ["O", 0.8325, 0.8627, 0.7128], ["Tm", 0.544, 0.217, 0.8073], ["Tm", 0.6583, 0.659, 0.9352], ["N", 0.514, 0.7192, 0.8353], ["Tm", 0.5208, 0.8426, 0.6871], ["O", 0.6597, 0.309, 0.9573], ["O", 0.8324, 0.3632, 0.7098], ["O", 0.1478, 0.3044, 0.9625], ["O", 0.7313, 0.0013, 0.8779], ["N", 0.3404, 0.1979, 0.6649]]}, "definitions": "The barrier for holes is the channel's valence edge less the insulator's, and that for electrons is the insulator's conduction edge less the channel's. By our own rule, the glass's valence edge passes over one filled level for every 20 anions, which in oxides usually puts it 0.2 to 0.7 eV under the highest, and with nitrogen can put it further. Its conduction edge passes over up to as many empty levels that are spread over fewer than ten atoms.", "run_times": ["r²SCAN and HSE06 on the channel's crystal in our DFT code (4 atoms): 11 s on 16 vCPUs (Intel Xeon).", "melt, quench and vibrations of the glass with PET-MAD, 6 runs (107 atoms): 1,697 to 2,006 s each on 4 vCPUs (AMD EPYC).", "r²SCAN relaxation of the glass in our DFT code, 6 runs (107 atoms): 151 to 962 s each on 16 vCPUs (AMD EPYC, Intel Xeon).", "levels of the glass in our DFT code, once with HSE06 and twice with dielectric-dependent PBE0, 6 runs (107 atoms): 214 to 385 s each on 16 vCPUs (AMD EPYC).", "melt and quench of the insulator on the channel with PET-MAD, 10 runs (288 atoms): 825 to 2,840 s each on 16 vCPUs (AMD EPYC, Intel Xeon).", "r²SCAN relaxation of the stack in our DFT code, 10 runs (378 atoms): 427 to 749 s each on 16 vCPUs (AMD EPYC, Intel Xeon)."]}